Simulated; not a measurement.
{"formula": "MgMnRuGa", "space_group": "F-43m", "property": "orbital make-up of the electronic states", "method": {"name": "r²SCAN, with Löwdin's projections of the states", "program": "our DFT code", "known_error": "In our tests on 61 crystals, our DFT code and VASP agreed within 0.05 eV on a centre and 1 point on a share nine times in ten, but another choice of orbitals often changes a share by 10 to 60% of itself, and typically moves a centre by 0.1 eV, or by 0.3 for an early metal's d and 0.7 for a metal's p."}, "notes": ["Our DFT code projects the states on free atoms' orbitals, made orthogonal by Löwdin's method, and our own script averages over energy, so counts and shares are approximate.", "A shell's centre is the mean energy of the middle 80% of its filled states, over all its element's atoms, and its marks are the means around their 10% and 90% points. Its count includes its share of the bonds, so a formally empty shell has one too.", "Energies are from the Fermi level, and states are counted down to −12 eV, or −17 for Ga 4s and Ga 4p. A shell may have gaps between its marks, so its centre is a mean and needn't be a level. Weight in a distant band can pull a mark far out, and the centre too.", "Densities of states are of both spins, and are converged to about 5%, except beside narrow peaks and in dips. Those at the Fermi level are averaged over about 0.1 eV, so beside a steep edge they take in its tail.", "The rest of the states lies in shells that aren't named, such as most elements' outer s, or in no orbital, as between the atoms. Most metals' empty p shells aren't projected on, so their neighbours' counts and shares take in part of that weight.", "The remaining notes are on the crystal's structure and ground state.", "r²SCAN can give a metal moments that are too large, or that the real one lacks, and can choose the wrong order."], "caution": "The crystal's structure or ground state is in some doubt; see the notes after the results.", "structure": {"cell": {"a": 6.138}, "sites": [["Mg", "4a", 0, 0, 0], ["Mn", "4c", 0.25, 0.25, 0.25], ["Ru", "4d", 0.75, 0.75, 0.75], ["Ga", "4b", 0.5, 0.5, 0.5]], "relaxed_in": "r²SCAN", "starting_structure": "a calculated one from the Open Quantum Materials Database"}, "values": {"filled_shells": {"Mn 3d": {"electrons_per_atom": 5.6, "centre_eV": -3.22, "lower_mark_eV": -4.5, "upper_mark_eV": -1.4}, "Ru 4d": {"electrons_per_atom": 7.8, "centre_eV": -2.04, "lower_mark_eV": -4.2, "upper_mark_eV": -0.8}, "Ga 4s": {"electrons_per_atom": 1.3, "centre_eV": -7.36, "lower_mark_eV": -8.8, "upper_mark_eV": -3.5}, "Ga 4p": {"electrons_per_atom": 2.8, "centre_eV": -3.5, "lower_mark_eV": -5.6, "upper_mark_eV": -1.1}}, "states_at_the_fermi_level_per_eV_per_atom": 0.28, "mean_states_per_eV_per_atom_in_ranges_from_the_fermi_level": {"−1.5 to 0 eV": 0.75, "−0.3 to 0 eV": 0.32, "0 to 0.3 eV": 0.27, "0 to 1.5 eV": 0.63}, "shares_at_the_fermi_level_percent": {"Ru 4d": 45, "Ga 4p": 20, "Mn 3d": 18, "Ga 4s": 3, "the rest": 13}, "states_at_the_fermi_level_per_eV_per_atom_of_its_element": {"Mn 3d": 0.2, "Ru 4d": 0.51, "Ga 4s": 0.033, "Ga 4p": 0.23}}, "ground_state": {"method": "r²SCAN", "program": "our DFT code", "energy_above_hull_meV_per_atom": 40, "magnetic_order": "antiferromagnetic"}, "notes_on_the_results": {"notes": ["Within 1.5 eV of the Fermi level the density of states, per eV and atom and averaged over about 0.1 eV, is highest (1.57) at the lower end of that range. Within 1.5 eV of the Fermi level it is lowest (0.24) at +0.45 eV.", "The remaining notes are on the crystal's structure and ground state.", "In its magnetic order, a distortion strains the crystal by up to 0.6%, which is averaged out in the structure that is given."]}, "run_times": {"this_property": ["Our DFT code, r²SCAN single point with density of states (8 atoms, 10×10×10 k-mesh, 18×18×18 k-mesh for the density of states, spin-polarised): 48 s on 16 vCPUs (AMD EPYC)."]}}